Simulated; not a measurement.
{"formula": "CrI3", "space_group": "R-3", "property": "dielectric response", "method": {"name": "r²SCAN+U+rVV10 (U = 1 eV on Cr) finite displacements for the vibrations and the Born charges, by forces and Berry phases, and HSE06 perturbation theory for the electronic permittivity, at 0 K, in its magnetic order", "program": "dft", "known_error": "In our tests of this method on magnetic insulators in which HSE06 gave a value, most of them with a U, the electronic permittivity was typically 5% from the measured one (12 crystals, whose mean errors reached 10%), and the static one typically 7% (15, many measured at room temperature, whose mean errors reached 21%), but no tested crystal was made of layers or chains."}, "notes": ["Perturbation theory here doesn't take r²SCAN with spin, so the electronic permittivity is HSE06's, on the same structure.", "The indices and the reflectance, at normal incidence, hold well below the gap and above the vibrations, and the polarisability is by Clausius and Mossotti's relation. A single permittivity is a mean over directions, and the single index and the reflectance follow from the mean electronic permittivity. The principal indices are listed lowest first, and the birefringence is their spread.", "Tensors have x along a and y in the plane of a and b, and a Born tensor is that of the atom at its site's listed position, with a row for each direction of the field.", "The listed frequencies are harmonic, at Γ and transverse, with each degenerate set given once. Stability away from Γ wasn't calculated.", "The values leave out spin–orbit coupling.", "The remaining notes are on the crystal's structure and ground state.", "In our tests on five chlorides and bromides, the gap in r²SCAN with a U was up to 1.5 eV too narrow.", "With spin–orbit coupling a gap in r²SCAN+U+rVV10 is usually too narrow, so it needn't be nearer the real one than the gap without.", "r²SCAN+U+rVV10 can choose the wrong magnetic order, or give one to a crystal that really has none."], "caution": "Some of these results are doubtful; see the notes after them.", "structure": {"cell": {"a": 6.914, "c": 19.917}, "sites": [["Cr", "6c", 0, 0, 0.1663], ["I", "18f", 0.0014, 0.3518, 0.4212]], "relaxed_in": "r²SCAN+U+rVV10 (U = 1 eV on Cr)", "starting_structure": "a calculated one from the Open Quantum Materials Database"}, "values": {"static_permittivity": 6.62, "electronic_permittivity": 5.85, "ionic_permittivity": 0.77, "refractive_index": 2.42, "principal_refractive_indices": [2.202, 2.521, 2.521], "birefringence": 0.318, "reflectance_below_the_gap": 0.172, "electronic_polarisability_Å3_per_formula_unit": 20.3, "static_permittivity_tensor": [[7.42, 0, 0], [0, 7.42, 0], [0, 0, 5.03]], "electronic_permittivity_tensor": [[6.35, 0, 0], [0, 6.35, 0], [0, 0, 4.85]], "born_charges_e": [{"site": "Cr", "mean": 1.96, "tensor": [[2.43, 0.02, 0], [-0.02, 2.43, 0], [0, 0, 1.01]]}, {"site": "I", "mean": -0.65, "tensor": [[-1.07, -0.42, 0.24], [-0.41, -0.55, -0.3], [0.22, -0.2, -0.34]]}], "infrared_active_frequencies_cm-1": [64, 84, 111, 125, 219, 252], "permittivity_that_each_adds": [0.01, 0.01, 0.04, 0.0, 0.67, 0.04], "other_optical_frequencies_cm-1": [54, 79, 91, 102, 105, 126, 209, 231], "highest_polar_longitudinal_frequency_cm-1": 256}, "ground_state": {"method": "r²SCAN+U+rVV10", "program": "dft", "energy_above_hull_meV_per_atom": 0, "magnetic_order": "ferromagnetic"}, "notes_on_the_results": {"notes": ["Of the 0.77 that the ions add to the mean permittivity, 0.67 comes from the vibration at 219 cm⁻¹ (kinetic energy 85% Cr and 15% I). The polar vibrations' mean frequency, weighted by what each adds and taken over inverse squares, is 206 cm⁻¹. That leaves out those under 111 cm⁻¹, which together add only 0.02.", "The lowest optical vibration's kinetic energy is 100% I, and the highest one's 86% Cr and 14% I.", "Where the gap without exact exchange is narrow or closed, as it is here, HSE06's electronic permittivity can be far off.", "The structure's symmetry forbids piezoelectricity.", "For comparison, the crystal was relaxed again and calculated wholly in PBEsol, with a U of 2.8 eV on Cr, without dispersion forces. Its volume there is 0.3% smaller. Its gap on the k-mesh is then 0.86 eV. That gives a mean electronic permittivity of 7.69 and a static one of 8.21, with the lowest vibration at 48 cm⁻¹. That relaxation, and any run in PBEsol with phonons or Berry phases, count in this record's times, but not in its values."]}, "run_times": {"this_property": ["r²SCAN+U+rVV10 finite-difference Γ-point phonons with their ground state (8 atoms, 98 k-points, spin-polarised): 78 s on 16 vCPUs (AMD EPYC).", "r²SCAN+U+rVV10 single point with Berry-phase polarisation, 9 runs (8 atoms, 6×6×6 k-mesh, spin-polarised): 14 to 55 s each on 16 vCPUs (AMD EPYC), summing to 6.3 min.", "HSE06 single point (8 atoms, 50 k-points, spin-polarised): 33 s on 16 vCPUs (AMD EPYC).", "HSE06 DFPT permittivity and Born charges with their ground state (8 atoms, 50 k-points, further k-points of its own for the field's response, spin-polarised): 5.5 min on 32 vCPUs (AMD EPYC).", "PBEsol+U single point, 2 runs (8 atoms, spin-polarised): 12 s (50 k-points) and 29 s (200 k-points) on 4 vCPUs.", "PBEsol+U relaxation, 2 runs (8 atoms, spin-polarised): 10 s (81 k-points, 6 steps) and 10 s (196 k-points, 2 steps) on 16 vCPUs (AMD EPYC).", "PBEsol+U single point with band energies (8 atoms, 196 k-points, bands at 91 k-points, spin-polarised): 20 s on 16 vCPUs (AMD EPYC).", "PBEsol+U single point with band energies, 2 runs (8 atoms, 196 k-points, spin-polarised): 31 s (bands at 29 k-points) and 32 s (bands at 30 k-points) on 4 vCPUs (AMD EPYC).", "PBEsol+U DFPT Γ-point phonons, permittivity and Born charges with their ground state (8 atoms, 98 k-points, further k-points of its own for the field's response, spin-polarised): 72 s on 16 vCPUs (AMD EPYC).", "Together these used 5.7 vCPU-hours."]}}